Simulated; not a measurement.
{"series": "The resistivity of Ni in place of an atom in conductors for wiring", "what_changes": "the conductor, and the site in a compound", "about": "These values are gathered from the members' own records, and the series may have further members that aren't given here. A pair of members is compared in the methods that have both. The methods disagree on it if two put it in opposite orders, each by more than any stated margin, and it's otherwise too close to tell if one is within that margin. Signs are counted likewise. A percentage is null where the mean size is within the margin. Agreement between methods doesn't show that they're right.", "quantities": [{"quantity": "the added resistivity in the dilute limit, in µΩ·cm per at.%, as a mean over directions", "methods_and_checks": ["The cold residual resistivity of a lone relaxed defect, by plane-wave PAW DFT, with no spin–orbit coupling. This method passed its lab check on elemental metals. The main method differed from the measured residual resistivities of 67 solutes and vacancies, in 12 elemental metals, by 30% on average, where our limit for passing is 35%. The 6 vacancies were off by a factor of 1.6 on average (5 too high), and the 12 solutes in cobalt by a factor of 1.6 on average (11 too low). The worst was a magnetic solute, too low by a factor of 4.9 in r²SCAN, but within a quarter in three other functionals. The main method differed from 6 less certain values, among them Ru's only two, by a factor of 2.3 on average. We found no measurement for Rh, Ir or a compound."], "members": [{"member": "Cu: Ni on the Cu site", "r²SCAN": 0.723, "PBEsol": 0.705, "RPBE": 0.731, "LAK": 0.77}, {"member": "Al3Sc: Ni bound to a vacancy on the Sc site", "r²SCAN": 19.3, "PBEsol": 19.8, "RPBE": 19.1, "LAK": 19.1}, {"member": "Al3Sc: Ni on the Al site", "r²SCAN": 10.3, "PBEsol": 9.88, "RPBE": 9.51, "LAK": 10.8}, {"member": "CoSi2: Ni on the Co site", "r²SCAN": 0.581, "PBEsol": 0.556, "RPBE": 0.605, "LAK": 0.649}, {"member": "CoSi2: Ni on the Si site", "note": "In r²SCAN it's only metastable, since the same atoms are 0.29 eV lower as a pair: Ni on one of Co's sites, near Co on the Si site. But that pair is the higher in PBEsol and RPBE.", "r²SCAN": 25.0, "PBEsol": 24.6, "RPBE": 24.8, "LAK": 25.4}, {"member": "CuAl2: Ni on the Al site", "note": "In r²SCAN it lies 0.7 eV above two separate defects, Ni on the Cu site and Cu on the Al site, so it's probably only metastable against parting into those.", "r²SCAN": 6.1, "PBEsol": 5.47, "RPBE": 5.15, "LAK": 6.38}, {"member": "CuAl2: Ni on the Cu site", "r²SCAN": 0.67, "PBEsol": 0.602, "RPBE": 0.593, "LAK": 0.724}, {"member": "Mo: Ni on the Mo site", "r²SCAN": 6.16, "PBEsol": 6.18, "RPBE": 6.24, "LAK": 6.16}, {"member": "Rh: Ni on the Rh site", "note": "It has a moment only in r²SCAN, and r²SCAN tends to overstate metals' moments.", "r²SCAN": 1.42, "PBEsol": 1.07, "RPBE": 1.06}, {"member": "Ru: Ni on the Ru site", "r²SCAN": 2.84, "PBEsol": 2.83, "RPBE": 2.85, "LAK": 2.88}, {"member": "RuAl: Ni on the Al site", "r²SCAN": 6.95, "PBEsol": 7.0, "RPBE": 7.13, "LAK": 6.96}, {"member": "RuAl: Ni on the Ru site", "r²SCAN": 1.92, "PBEsol": 1.99, "RPBE": 2.03, "LAK": 1.84}, {"member": "Ta: Ni on the Ta site", "r²SCAN": 3.58, "PBEsol": 3.37, "RPBE": 3.58, "LAK": 4.16}, {"member": "TiSi2: Ni on the Si site", "r²SCAN": 26.1, "PBEsol": 26.3, "RPBE": 26.0, "LAK": 25.7}, {"member": "TiSi2: Ni on the Ti site", "r²SCAN": 40.7, "PBEsol": 41.0, "RPBE": 40.3, "LAK": 40.5}, {"member": "Al3Ti: Ni on the Al site 2b", "note": "It has a moment only in r²SCAN, and r²SCAN tends to overstate metals' moments.", "r²SCAN": 18.9, "PBEsol": 24.8, "RPBE": 25.1}, {"member": "Al3Ti: Ni on the Al site 4d", "r²SCAN": 17.6, "PBEsol": 17.4, "RPBE": 17.3, "LAK": 17.5}, {"member": "Al3Ti: Ni on the Ti site", "r²SCAN": 43.5, "PBEsol": 44.5, "RPBE": 44.9, "LAK": 43.3}, {"member": "Al3Zr: Ni bound to a vacancy on the Zr site", "r²SCAN": 48.2, "PBEsol": 48.3, "RPBE": 48.6, "LAK": 47.2}, {"member": "Al3Zr: Ni on the Al site 4c", "note": "The small cell's value is 17% higher, so the large one's may not have converged.", "r²SCAN": 13.7, "PBEsol": 13.4, "RPBE": 13.4, "LAK": 13.9}, {"member": "Al3Zr: Ni on the Al site 4d", "r²SCAN": 18.8, "PBEsol": 18.1, "RPBE": 18.0, "LAK": 18.8}, {"member": "Al3Zr: Ni on the Al site 4e", "r²SCAN": 15.5, "PBEsol": 15.1, "RPBE": 15.3, "LAK": 15.7}, {"member": "Al: Ni on the Al site", "r²SCAN": 2.11, "PBEsol": 1.87, "RPBE": 1.81, "LAK": 2.16}, {"member": "Co2Si: Ni on the Co site 4c (number 1)"}, {"member": "Co2Si: Ni on the Co site 4c (number 2)"}, {"member": "Co2Si: Ni on the Si site"}, {"member": "Co: Ni on the Co site"}, {"member": "CoAl: Ni on the Al site"}, {"member": "CoAl: Ni on the Co site"}, {"member": "CuAl: Ni on the Al site 2d", "note": "In r²SCAN it lies 0.7 eV above two separate defects, Ni on the Cu site 4i (number 1) and Cu on the Al site 2d, so it's probably only metastable against parting into those.", "r²SCAN": 6.98, "PBEsol": 6.48, "RPBE": 6.22, "LAK": 6.87}, {"member": "CuAl: Ni on the Al site 4i (number 1)", "note": "In r²SCAN it lies 0.9 eV above two separate defects, Ni on the Cu site 4i (number 1) and Cu on the Al site 4i (number 1), so it's probably only metastable against parting into those.", "r²SCAN": 7.3, "PBEsol": 6.73, "RPBE": 6.5, "LAK": 7.2}, {"member": "CuAl: Ni on the Al site 4i (number 2)", "note": "In r²SCAN it lies 1.1 eV above two separate defects, Ni on the Cu site 4i (number 1) and Cu on the Al site 4i (number 2), so it's probably only metastable against parting into those.", "r²SCAN": 8.65, "PBEsol": 7.93, "RPBE": 7.49, "LAK": 8.57}, {"member": "CuAl: Ni on the Cu site 2a", "r²SCAN": 1.02, "PBEsol": 0.941, "RPBE": 0.951, "LAK": 1.06}, {"member": "CuAl: Ni on the Cu site 4i (number 1)", "r²SCAN": 0.921, "PBEsol": 0.838, "RPBE": 0.865, "LAK": 0.975}, {"member": "CuAl: Ni on the Cu site 4i (number 2)", "r²SCAN": 1.1, "PBEsol": 0.987, "RPBE": 0.994, "LAK": 1.14}, {"member": "IrAl: Ni on the Al site", "note": "Its final runs have a smearing of 0.03 eV, in place of our usual 0.1, unless this note says otherwise. The small cell's value is 20% higher, so the large one's may not have converged. Spin–orbit coupling, which these values lack, raises the small cell's by 19%. It has a moment only in r²SCAN, and r²SCAN tends to overstate metals' moments.", "r²SCAN": 35.0, "PBEsol": 28.0, "RPBE": 26.1}, {"member": "IrAl: Ni on the Ir site", "note": "Its final runs have a smearing of 0.03 eV, in place of our usual 0.1, unless this note says otherwise. The small cell's value is 30% lower, so the large one's may not have converged. Spin–orbit coupling, which these values lack, raises the small cell's by 166%. It has a moment only in r²SCAN, and r²SCAN tends to overstate metals' moments.", "r²SCAN": 8.74, "PBEsol": 10.6, "RPBE": 10.2}, {"member": "Mo3Al: Ni on the Al site", "r²SCAN": 14.5, "PBEsol": 14.6, "RPBE": 14.5, "LAK": 14.7}, {"member": "Mo3Al: Ni on the Mo site", "r²SCAN": 56.0, "PBEsol": 57.8, "RPBE": 55.9, "LAK": 50.4}, {"member": "Mo3Si: Ni on the Mo site", "r²SCAN": 25.4, "PBEsol": 25.5, "RPBE": 25.8, "LAK": 24.8}, {"member": "Mo3Si: Ni on the Si site", "r²SCAN": 11.2, "PBEsol": 11.6, "RPBE": 11.6, "LAK": 11.1}, {"member": "NbSi2: Ni on the Nb site", "r²SCAN": 89.5, "PBEsol": 88.9, "RPBE": 88.8, "LAK": 89.7}, {"member": "NbSi2: Ni on the Si site", "r²SCAN": 53.0, "PBEsol": 49.0, "RPBE": 50.7, "LAK": 53.7}, {"member": "RhAl: Ni on the Al site", "note": "Its final runs have a smearing of 0.03 eV, in place of our usual 0.1, unless this note says otherwise. In r²SCAN it adds 26% less on 4×4×4 k-points, in another electronic state, than on the 5×5×5 that give its value, so it may not have converged with the mesh. It has a moment only in r²SCAN, and r²SCAN tends to overstate metals' moments.", "r²SCAN": 14.9, "PBEsol": 13.0, "RPBE": 12.7}, {"member": "RhAl: Ni on the Rh site", "note": "Its final runs have a smearing of 0.03 eV, in place of our usual 0.1, unless this note says otherwise.", "r²SCAN": 4.86, "PBEsol": 4.89, "RPBE": 4.82, "LAK": 4.62}, {"member": "Ru2Al3: Ni on the Al site 2a", "r²SCAN": 51.1, "PBEsol": 49.6, "RPBE": 50.2, "LAK": 52.1}, {"member": "Ru2Al3: Ni on the Al site 4e", "note": "It has a moment only in r²SCAN, and r²SCAN tends to overstate metals' moments.", "r²SCAN": 24.0, "PBEsol": 39.9, "RPBE": 40.2}, {"member": "Ru2Al3: Ni on the Ru site", "r²SCAN": 8.79, "PBEsol": 8.71, "RPBE": 8.8, "LAK": 8.91}, {"member": "RuSi (CsCl type): Ni on the Ru site", "r²SCAN": 3.08, "PBEsol": 2.71, "RPBE": 2.84, "LAK": 3.1}, {"member": "RuSi (CsCl type): Ni on the Si site", "note": "It has a moment only in r²SCAN, and r²SCAN tends to overstate metals' moments.", "r²SCAN": 27.6, "PBEsol": 31.9, "RPBE": 30.6}, {"member": "TaSi2: Ni on the Si site", "r²SCAN": 48.8, "PBEsol": 47.2, "RPBE": 46.5, "LAK": 47.8}, {"member": "TaSi2: Ni on the Ta site", "r²SCAN": 85.1, "PBEsol": 84.0, "RPBE": 83.4, "LAK": 82.5}, {"member": "TiAl: Ni on the Al site"}, {"member": "TiAl: Ni on the Ti site"}, {"member": "TiSi2 (C49): Ni bound to a vacancy on the Ti site", "r²SCAN": 102.0, "PBEsol": 95.7, "RPBE": 105.0, "LAK": 103.0}, {"member": "TiSi2 (C49): Ni on the Si site 4c (number 1)", "r²SCAN": 45.2, "PBEsol": 42.3, "RPBE": 47.5, "LAK": 46.4}, {"member": "TiSi2 (C49): Ni on the Si site 4c (number 2)", "r²SCAN": 45.8, "PBEsol": 42.5, "RPBE": 48.3, "LAK": 47.1}, {"member": "W: Ni on the W site", "r²SCAN": 7.92, "PBEsol": 7.74, "RPBE": 8.13, "LAK": 10.5}, {"member": "ZrSi2: Ni bound to a vacancy on the Zr site", "r²SCAN": 59.5, "PBEsol": 57.3, "RPBE": 54.6, "LAK": 59.8}, {"member": "ZrSi2: Ni on the Si site 4c (number 1)", "note": "The small cell's value is 19% higher, so the large one's may not have converged.", "r²SCAN": 32.4, "PBEsol": 30.8, "RPBE": 31.2, "LAK": 33.2}, {"member": "ZrSi2: Ni on the Si site 4c (number 2)", "note": "The small cell's value is 19% higher, so the large one's may not have converged.", "r²SCAN": 34.2, "PBEsol": 31.0, "RPBE": 32.9, "LAK": 35.8}, {"member": "Ag: Ni on the Ag site", "r²SCAN": 0.644, "PBEsol": 0.625, "RPBE": 0.641, "LAK": 0.639}, {"member": "Au: Ni on the Au site", "r²SCAN": 0.364, "PBEsol": 0.296, "RPBE": 0.376, "LAK": 0.556}, {"member": "Pd: Ni on the Pd site"}, {"member": "Pt: Ni on the Pt site"}, {"member": "V: Ni on the V site"}]}]}